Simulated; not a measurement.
{"formula": "BaZr(AsO4)2", "space_group": "C2/m", "property": "infrared spectrum", "method": {"name": "r²SCAN, from the harmonic vibrations at Γ and the Born charges", "program": "dft", "known_error": "In our tests of r²SCAN on 200 measured infrared and Raman lines of 41 crystals, half of the frequencies were within 1.6% and nine in ten within 7%, soft ones worst, but no intensity was compared with a measurement."}, "notes": ["By symmetry, the optical modes are 9Ag + 6Bg, seen in Raman spectra alone; and 7Au + 11Bu, seen in infrared spectra alone.", "Only a few kinds of bond are examined in naming a mode's motion, so it may also stretch others.", "The lines are at their harmonic, transverse frequencies. Stability away from Γ wasn't calculated. Intensities are areas, averaged over directions and for a mole of the formula as it's written. A relative one has the largest as 100, and is null where symmetry forbids the line. Brackets give the direction of the field that is absorbed. Only the main shares of the kinetic energy are given.", "The remaining notes are on the crystal's structure and ground state.", "The gap in r²SCAN is typically 20 to 30% too narrow, by our tests."], "caution": "Some of these results are doubtful; see the notes after them.", "values": {"infrared_active_lines": 18, "strongest_line_cm-1": 756, "its_intensity_km_per_mol": 2207, "total_intensity_km_per_mol": 9636, "highest_polar_longitudinal_frequency_cm-1": 958, "lines": [{"frequency_cm-1": 20, "symmetry": "Au (∥ b)", "relative_intensity": 5, "raman_active": false, "kinetic_energy": "Ba 52%, O 38%"}, {"frequency_cm-1": 65, "symmetry": "Bu (⊥ b)", "relative_intensity": 2, "raman_active": false, "kinetic_energy": "Ba 71%"}, {"frequency_cm-1": 99, "symmetry": "Au (∥ b)", "relative_intensity": 1, "raman_active": false, "kinetic_energy": "O 63%, Zr 20%, Ba 17%", "motion": "turns AsO₄ groups"}, {"frequency_cm-1": 102, "symmetry": "Bg", "relative_intensity": null, "raman_active": true, "kinetic_energy": "O 96%", "motion": "turns AsO₄ groups"}, {"frequency_cm-1": 113, "symmetry": "Ag", "relative_intensity": null, "raman_active": true, "kinetic_energy": "O 53%, As 47%", "motion": "shifts AsO₄ groups"}, {"frequency_cm-1": 114, "symmetry": "Bu (⊥ b)", "relative_intensity": 6, "raman_active": false, "kinetic_energy": "Ba 48%, O 34%, As 16%"}, {"frequency_cm-1": 151, "symmetry": "Bg", "relative_intensity": null, "raman_active": true, "kinetic_energy": "O 54%, As 46%", "motion": "shifts AsO₄ groups"}, {"frequency_cm-1": 160, "symmetry": "Bu (⊥ b)", "relative_intensity": 4, "raman_active": false, "kinetic_energy": "O 57%, Ba 24%, Zr 15%"}, {"frequency_cm-1": 168, "symmetry": "Ag", "relative_intensity": null, "raman_active": true, "kinetic_energy": "As 53%, O 47%", "motion": "shifts AsO₄ groups"}, {"frequency_cm-1": 174, "symmetry": "Au (∥ b)", "relative_intensity": 0, "raman_active": false, "kinetic_energy": "O 94%", "motion": "turns AsO₄ groups"}, {"frequency_cm-1": 218, "symmetry": "Bu (⊥ b)", "relative_intensity": 30, "raman_active": false, "kinetic_energy": "Zr 64%, O 25%"}, {"frequency_cm-1": 227, "symmetry": "Bg", "relative_intensity": null, "raman_active": true, "kinetic_energy": "O 100%", "motion": "turns AsO₄ groups"}, {"frequency_cm-1": 234, "symmetry": "Au (∥ b)", "relative_intensity": 35, "raman_active": false, "kinetic_energy": "O 53%, Zr 46%"}, {"frequency_cm-1": 293, "symmetry": "Ag", "relative_intensity": null, "raman_active": true, "kinetic_energy": "O 78%, As 22%"}, {"frequency_cm-1": 308, "symmetry": "Bu (⊥ b)", "relative_intensity": 6, "raman_active": false, "kinetic_energy": "O 79%", "motion": "bends AsO₄ groups"}, {"frequency_cm-1": 326, "symmetry": "Au (∥ b)", "relative_intensity": 16, "raman_active": false, "kinetic_energy": "O 79%, As 20%", "motion": "bends AsO₄ groups"}, {"frequency_cm-1": 326, "symmetry": "Bu (⊥ b)", "relative_intensity": 19, "raman_active": false, "kinetic_energy": "O 62%, Zr 20%, As 18%", "motion": "bends AsO₄ groups"}, {"frequency_cm-1": 354, "symmetry": "Ag", "relative_intensity": null, "raman_active": true, "kinetic_energy": "O 95%", "motion": "bends AsO₄ groups"}, {"frequency_cm-1": 366, "symmetry": "Bu (⊥ b)", "relative_intensity": 25, "raman_active": false, "kinetic_energy": "O 55%, Zr 30%, As 15%"}, {"frequency_cm-1": 375, "symmetry": "Bg", "relative_intensity": null, "raman_active": true, "kinetic_energy": "O 84%, As 16%", "motion": "bends AsO₄ groups"}, {"frequency_cm-1": 377, "symmetry": "Ag", "relative_intensity": null, "raman_active": true, "kinetic_energy": "O 75%, As 25%", "motion": "bends AsO₄ groups"}, {"frequency_cm-1": 404, "symmetry": "Bg", "relative_intensity": null, "raman_active": true, "kinetic_energy": "O 80%, As 20%", "motion": "bends AsO₄ groups"}, {"frequency_cm-1": 416, "symmetry": "Au (∥ b)", "relative_intensity": 0, "raman_active": false, "kinetic_energy": "O 65%, As 24%", "motion": "bends AsO₄ groups"}, {"frequency_cm-1": 469, "symmetry": "Bu (⊥ b)", "relative_intensity": 27, "raman_active": false, "kinetic_energy": "O 65%, As 24%", "motion": "bends AsO₄ groups"}, {"frequency_cm-1": 505, "symmetry": "Ag", "relative_intensity": null, "raman_active": true, "kinetic_energy": "O 87%", "motion": "bends AsO₄ groups"}, {"frequency_cm-1": 756, "symmetry": "Au (∥ b)", "relative_intensity": 100, "raman_active": false, "kinetic_energy": "O 83%, As 17%", "motion": "stretches As–O antisymmetrically"}, {"frequency_cm-1": 784, "symmetry": "Bg", "relative_intensity": null, "raman_active": true, "kinetic_energy": "O 85%", "motion": "stretches As–O antisymmetrically"}, {"frequency_cm-1": 789, "symmetry": "Bu (⊥ b)", "relative_intensity": 85, "raman_active": false, "kinetic_energy": "O 86%", "motion": "stretches As–O antisymmetrically"}, {"frequency_cm-1": 817, "symmetry": "Ag", "relative_intensity": null, "raman_active": true, "kinetic_energy": "O 87%", "motion": "stretches As–O antisymmetrically"}, {"frequency_cm-1": 863, "symmetry": "Bu (⊥ b)", "relative_intensity": 58, "raman_active": false, "kinetic_energy": "O 80%, As 20%", "motion": "stretches As–O antisymmetrically"}, {"frequency_cm-1": 890, "symmetry": "Bu (⊥ b)", "relative_intensity": 19, "raman_active": false, "kinetic_energy": "O 97%", "motion": "stretches As–O symmetrically"}, {"frequency_cm-1": 892, "symmetry": "Ag", "relative_intensity": null, "raman_active": true, "kinetic_energy": "O 91%", "motion": "stretches As–O"}, {"frequency_cm-1": 951, "symmetry": "Ag", "relative_intensity": null, "raman_active": true, "kinetic_energy": "O 87%", "motion": "stretches As–O"}]}, "structure": {"cell": {"a": 8.633, "b": 5.59, "c": 7.992, "beta": 93.53}, "sites": [["Ba", "2a", 0, 0, 0], ["Zr", "2c", 0, 0, 0.5], ["As", "4i", 0.3689, 0, 0.7183], ["O", "4i", 0.233, 0, 0.5587], ["O", "4i", 0.3069, 0, 0.9104], ["O", "8j", 0.0199, 0.2527, 0.3067]], "relaxed_in": "r²SCAN", "starting_structure": "a calculated one from the Materials Project"}, "ground_state": {"method": "r²SCAN", "program": "dft", "energy_above_hull_meV_per_atom": 0, "magnetic_order": "none"}, "notes_on_the_results": {"notes": ["The second strongest line, at 789 cm⁻¹, is 85% as strong as the strongest, so a small error could make them change places.", "The Born charges, as means over directions and each element's atoms, are 2.72 for Ba, 5.47 for Zr, 3.81 for As and −1.98 for O. A line's dipole needn't follow from the mean Born charges, since their principal values run from −3.93 to −1.08 for O.", "The polar mode at 20 cm⁻¹ is so soft that a small error in the forces would move it far.", "The lowest vibration at Γ, at 20 cm⁻¹, is too near zero to tell whether the crystal would distort."]}, "run_times": {"this_property": ["r²SCAN DFPT Γ-point phonons, permittivity and Born charges with their ground state (12 atoms, 48 k-points, further k-points of its own for the field's response): 21 s on 16 vCPUs (AMD EPYC)."]}}